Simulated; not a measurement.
{"formula": "Ba5Ag2Sn", "space_group": "I4/mcm", "property": "plasma frequency and Fermi velocity", "method": {"name": "r²SCAN", "program": "The DFT code and BoltzTraP2 26.3.1", "known_error": "In our tests on 28 metals, its plasma frequencies missed the measured ones by 13% in the median and were mostly too high, most of all in the magnets Fe and FeSn, at 1.7 and 2.6 times the measured."}, "notes": ["BoltzTraP2 interpolated the bands from 288 irreducible k-points. The sums over the Fermi surface are at 300 K, without spin–orbit coupling. The plasma frequency is Drude's, unscreened. All electrons are taken to have one mean free path λ, which isn't calculated. Correlations that make electrons heavier are left out.", "These are the figures of the magnetic order that is given, and can change much with that order."], "values": {"plasma_frequency_eV": 1.6, "rms_fermi_velocity_1e5_m_per_s": 2.39, "resistivity_times_mean_free_path_1e-16_ohm_m2": 49.6, "lowest_plasma_frequency_eV": 1.37, "highest_plasma_frequency_eV": 1.7, "resistivity_times_mean_free_path_along_best_axis_1e-16_ohm_m2": 45.3, "resistivity_times_mean_free_path_along_worst_axis_1e-16_ohm_m2": 61.3, "spin_polarisation_of_current_percent": -30}, "structure": {"cell": {"a": 9.047, "c": 16.121}, "sites": [["Ba", "4c", 0, 0, 0], ["Ba", "16l", 0.1733, 0.6733, 0.145], ["Ag", "8h", 0.3873, 0.8873, 0], ["Sn", "4a", 0, 0, 0.25]], "relaxed_in": "r²SCAN", "starting_structure": "a calculated one from the Alexandria database"}, "ground_state": {"method": "r²SCAN", "program": "dft", "energy_above_hull_meV_per_atom": null, "magnetic_order": "ferrimagnetic", "kind_of_order_is_decided_in_this_method": false}, "notes_on_the_results": {"notes": ["The plasma frequency is 1.70 eV in the ab plane and 1.37 along c, with a root mean square of 1.60.", "The resistivity times λ is 45.3 × 10⁻¹⁶ Ω m² in the ab plane and 61.3 along c, with a harmonic mean of 49.6.", "The mean plasma frequency is 0.95 eV for the majority spin and 1.28 eV for the minority spin, which add in squares. In these sums the two spins have 0.36 and 0.34 states per eV and atom, with root-mean-square velocities of 1.98 and 2.76 × 10⁵ m/s. With one relaxation time, the current's spin polarisation is 30%, in favour of the minority spin.", "The remaining notes are on the crystal's structure and ground state.", "The magnetic order is undecided, since the lowest states are too close to rank with confidence. The spin density's absolute value adds up to 0.79 μB per formula unit, and the moments within atomic spheres, without their signs, to 0.12. Before it's relaxed, this state lies 5.5 meV per atom below the one without spin, and 5.4 on a finer k-mesh. DFT often gives a metal weak moments that the real one lacks, so this one's may not be real.", "The lowest antiferromagnetic state lies 0.5 meV per atom above this one, with the full k-points and before either is relaxed.", "The energy above the hull has no value, since the competing phases weren't searched for spins that no one atom holds, which could lower them too."]}, "run_times": {"this_property": ["r²SCAN single point with band energies, 3 runs (16 atoms, 128 k-points, spin-polarised): from 1.9 min (bands at 18 k-points) to 3.8 min (bands at 84 k-points) on 4 vCPUs (Intel Xeon), summing to 8.1 min.", "r²SCAN single point with band energies, 4 runs (16 atoms, 128 k-points, spin-polarised): from 1.9 min (bands at 288 k-points) to 4.8 min (bands at 320 k-points) on 16 vCPUs (Intel Xeon), summing to 13 min.", "BoltzTraP2, band interpolation and Boltzmann transport, 4 runs (16 atoms, 19 bands): from 5 s (84 irreducible k-points) to 7 s (46 irreducible k-points) on 4 vCPUs, summing to 24 s.", "Together these used 4.0 vCPU-hours."]}}